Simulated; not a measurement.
{"material": "amorphous Hf₀.₅Sr₀.₅O₁.₂₉N₀.₁₄ on GaN", "family": "amorphous insulators on GaN and silicon carbide", "design": {"channel": "GaN", "host": "Hf", "guest": "Sr", "share": 0.5, "nitrogen": 0.1}, "what": "one cell of amorphous Hf₀.₅Sr₀.₅O₁.₂₉N₀.₁₄", "formula": "Hf21Sr21N6O54", "method": "Quenched from the melt with the learned potential PET-MAD, which also gave the vibrations, and relaxed with its cell in r²SCAN (our DFT code). The gap with vibrations is from one snapshot, so its difference from the gap at rest is noisy. A gap is at Γ. It passes over one filled level for every 20 anions, and up to as many empty ones that are spread over fewer than ten atoms. The optical permittivity is from r²SCAN in VASP.", "check_against_measurements": {"summary": "Barriers for holes were compared with 18 photoemission values from three groups, mostly of simple oxides on GaN. A change of insulator within one group's values was 0.63 eV off, against 1.03 eV for predicting no change, but among the metal oxides alone it was hardly better than predicting no change. Barriers for electrons failed the same check (1.6 eV off, no better than no change), and oxynitrides, the interface's own dipole and the other properties are unchecked.", "properties": {"barrier for holes": {"bar": "missed, with an error in a change of 0.63 eV, where 0.5 was allowed and predicting no change gives 1.03", "least_change_taken_as_resolved": "0.65 eV"}}, "failed": {"barrier for electrons": "an error in a change of 1.63 eV, against a bar of 0.50 and 1.60 for predicting no change"}}, "known_limit": "Against 12 measured cases on GaN and SiC, ten of this method's conduction edges were within about 0.8 eV, as often high as low. MgO's was about 3 eV too low, and that of an oxide of Al and Ti 1.5 eV too high. So a change in the barrier for electrons between insulators was no better than predicting none.", "caveats": ["By our own rule, a cell is partly crystallised if its cations' strongest Bragg peak is over half a perfect crystal's. Glassy ones have 0.15 to 0.4 of it, and some lie between.", "The hybrid's gaps of these glasses can miss those of real films by about 2 eV either way. Silica's is 9.9 eV against a measured 8.9 (Afanas'ev and Stesmans, 2000), and MgO's barriers on GaN are 2.3 eV for holes and 0.1 for electrons, against a measured 1.2 and 2.8 (Supardan and colleagues, 2019)."], "quench_ps": 13.8, "partly_crystallised": false, "density_g_cm3": 6.497, "optical_permittivity_zz": 3.626, "gap_ev": {"r2scan": 3.369, "hse06": 4.19, "dielectric_dependent_pbe0": 5.128, "dielectric_dependent_pbe0_with_vibrations": 4.774}, "cations": {"Hf": {"anions_around": 5.667, "median_bond_angstrom": 2.101}, "Sr": {"anions_around": 5.905, "median_bond_angstrom": 2.537}}, "largest_force_left_ev_angstrom": 0.033, "structure_from_learned_potential": {"lattice_angstrom": [[11.878, 0.0, 0.0], [0.0, 11.878, 0.0], [0.0, 0.0, 11.878]], "sites_fractional": [["Hf", 0.7063, 0.5226, 0.399], ["O", 0.34, 0.151, 0.4161], ["Sr", 0.6309, 0.6738, 0.6447], ["Sr", 0.9465, 0.4078, 0.1938], ["Sr", 0.4083, 0.898, 0.6669], ["O", 0.6468, 0.4767, 0.5525], ["O", 0.2402, 0.5234, 0.6992], ["Hf", 0.3639, 0.6472, 0.7431], ["O", 0.5955, 0.9756, 0.6242], ["O", 0.7378, 0.2837, 0.1677], ["O", 0.4087, 0.3579, 0.3559], ["Hf", 0.6429, 0.4123, 0.1005], ["O", 0.0489, 0.7954, 0.8088], ["O", 0.1552, 0.3123, 0.7457], ["O", 0.6792, 0.0836, 0.9476], ["Hf", 0.3286, 0.3816, 0.7789], ["Sr", 0.4993, 0.1544, 0.2522], ["Hf", 0.2829, 0.9995, 0.3735], ["Hf", 0.1566, 0.816, 0.9426], ["Hf", 0.7716, 0.1817, 0.2928], ["O", 0.4856, 0.7458, 0.7933], ["Sr", 0.1055, 0.1017, 0.112], ["O", 0.8105, 0.0171, 0.7585], ["O", 0.4534, 0.4999, 0.7737], ["Sr", 0.3585, 0.9276, 0.1108], ["O", 0.1456, 0.3235, 0.4389], ["O", 0.3864, 0.3064, 0.6365], ["O", 0.5078, 0.5277, 0.0817], ["Sr", 0.838, 0.1925, 0.9026], ["Hf", 0.6282, 0.9471, 0.0481], ["O", 0.6598, 0.3309, 0.9446], ["Sr", 0.99, 0.3953, 0.6299], ["Sr", 0.9235, 0.6994, 0.4585], ["Hf", 0.0995, 0.3592, 0.8962], ["O", 0.9335, 0.8388, 0.257], ["Sr", 0.226, 0.5698, 0.0634], ["O", 0.875, 0.2981, 0.3605], ["Hf", 0.0155, 0.2124, 0.3981], ["Hf", 0.3083, 0.0936, 0.8587], ["O", 0.6852, 0.6864, 0.4296], ["Hf", 0.02, 0.9438, 0.3756], ["O", 0.4996, 0.0665, 0.0631], ["N", 0.9168, 0.0707, 0.3085], ["Hf", 0.8572, 0.4798, 0.89], ["O", 0.2298, 0.769, 0.0975], ["O", 0.1888, 0.2017, 0.9628], ["N", 0.0194, 0.518, 0.8443], ["O", 0.2985, 0.1748, 0.1803], ["Sr", 0.8715, 0.8748, 0.8943], ["Sr", 0.5175, 0.1638, 0.5606], ["O", 0.9548, 0.3451, 0.9899], ["O", 0.8601, 0.5465, 0.3384], ["N", 0.3958, 0.2479, 0.882], ["Sr", 0.8156, 0.0608, 0.5631], ["Sr", 0.5281, 0.7706, 0.3105], ["Sr", 0.2135, 0.2015, 0.5852], ["O", 0.121, 0.0656, 0.4398], ["O", 0.0878, 0.2553, 0.2425], ["O", 0.0284, 0.6117, 0.6023], ["Sr", 0.1163, 0.9128, 0.642], ["Hf", 0.4369, 0.4844, 0.2388], ["O", 0.7723, 0.8457, 0.0852], ["N", 0.6119, 0.4693, 0.2726], ["O", 0.6142, 0.1835, 0.7602], ["O", 0.2534, 0.0481, 0.7121], ["O", 0.2374, 0.6783, 0.8826], ["O", 0.46, 0.0243, 0.8358], ["O", 0.3913, 0.6175, 0.3264], ["Hf", 0.3202, 0.2975, 0.0446], ["O", 0.0994, 0.7747, 0.3741], ["Hf", 0.255, 0.2928, 0.3017], ["Hf", 0.0937, 0.773, 0.1994], ["O", 0.4314, 0.6616, 0.5863], ["Hf", 0.6414, 0.0132, 0.7824], ["N", 0.2852, 0.4098, 0.1782], ["Hf", 0.8615, 0.967, 0.1626], ["O", 0.7382, 0.5804, 0.8186], ["O", 0.2864, 0.8984, 0.5001], ["O", 0.2319, 0.9644, 0.9475], ["Sr", 0.5876, 0.6762, 0.9519], ["O", 0.8431, 0.3612, 0.7749], ["O", 0.7793, 0.5116, 0.0528], ["Sr", 0.4398, 0.4661, 0.5224], ["O", 0.6596, 0.1614, 0.4105], ["O", 0.4233, 0.9504, 0.2996], ["O", 0.0446, 0.6187, 0.1707], ["N", 0.2488, 0.4187, 0.9373], ["Sr", 0.6392, 0.3896, 0.7452], ["O", 0.7096, 0.0378, 0.1888], ["O", 0.9711, 0.2008, 0.5602], ["Hf", 0.5491, 0.1973, 0.9473], ["O", 0.2357, 0.7508, 0.676], ["O", 0.9466, 0.903, 0.5177], ["Hf", 0.1074, 0.6322, 0.7463], ["O", 0.4962, 0.2954, 0.0916], ["O", 0.1629, 0.9482, 0.2499], ["O", 0.9206, 0.0445, 0.0324], ["Sr", 0.2532, 0.6913, 0.4776], ["O", 0.0242, 0.8329, 0.0477], ["O", 0.5327, 0.8214, 0.1052], ["Sr", 0.838, 0.6681, 0.169], ["O", 0.6586, 0.8756, 0.8929]]}, "structure_after_r2scan": {"lattice_angstrom": [[11.832, 0.216, 0.139], [0.216, 11.84, -0.081], [0.139, -0.081, 11.932]], "sites_fractional": [["Hf", 0.7152, 0.5157, 0.3935], ["O", 0.3348, 0.1481, 0.416], ["Sr", 0.6337, 0.6721, 0.6397], ["Sr", 0.9786, 0.4198, 0.1975], ["Sr", 0.4079, 0.8925, 0.6661], ["O", 0.6578, 0.4718, 0.5475], ["O", 0.241, 0.5221, 0.7009], ["Hf", 0.3655, 0.6426, 0.7398], ["O", 0.5996, 0.9632, 0.6255], ["O", 0.7258, 0.2811, 0.1622], ["O", 0.4079, 0.351, 0.3573], ["Hf", 0.6395, 0.4167, 0.0984], ["O", 0.052, 0.8002, 0.813], ["O", 0.1558, 0.3139, 0.7492], ["O", 0.6788, 0.0825, 0.9451], ["Hf", 0.3297, 0.3778, 0.7794], ["Sr", 0.4986, 0.1505, 0.2538], ["Hf", 0.2806, 0.9963, 0.3753], ["Hf", 0.1597, 0.8181, 0.9447], ["Hf", 0.7673, 0.189, 0.2921], ["O", 0.4851, 0.7391, 0.7912], ["Sr", 0.1052, 0.0994, 0.1125], ["O", 0.8126, 0.0107, 0.7575], ["O", 0.4547, 0.4907, 0.7684], ["Sr", 0.3598, 0.9295, 0.1123], ["O", 0.1357, 0.3262, 0.4415], ["O", 0.383, 0.2992, 0.6352], ["O", 0.4928, 0.528, 0.0843], ["Sr", 0.8376, 0.1956, 0.9119], ["Hf", 0.6305, 0.9467, 0.0484], ["O", 0.6564, 0.3323, 0.9419], ["Sr", 0.9926, 0.4023, 0.6316], ["Sr", 0.9223, 0.7023, 0.4568], ["Hf", 0.0972, 0.3682, 0.8984], ["O", 0.9324, 0.8404, 0.2593], ["Sr", 0.2743, 0.5784, 0.0587], ["O", 0.8666, 0.3066, 0.3571], ["Hf", 0.0072, 0.2157, 0.4002], ["Hf", 0.3073, 0.0925, 0.8581], ["O", 0.6873, 0.6797, 0.4278], ["Hf", 0.0188, 0.9449, 0.376], ["O", 0.4975, 0.0666, 0.0618], ["N", 0.9134, 0.0745, 0.3098], ["Hf", 0.8532, 0.4835, 0.8881], ["O", 0.2346, 0.7727, 0.0955], ["O", 0.1856, 0.2044, 0.9663], ["N", 0.0141, 0.5228, 0.8387], ["O", 0.2973, 0.1731, 0.1804], ["Sr", 0.8738, 0.8772, 0.8955], ["Sr", 0.5141, 0.151, 0.5631], ["O", 0.9518, 0.358, 0.9944], ["O", 0.8676, 0.5493, 0.3305], ["N", 0.3957, 0.2447, 0.8845], ["Sr", 0.8121, 0.0677, 0.5677], ["Sr", 0.5269, 0.758, 0.308], ["Sr", 0.209, 0.2017, 0.5853], ["O", 0.1148, 0.067, 0.4423], ["O", 0.0873, 0.2513, 0.247], ["O", 0.0356, 0.6223, 0.6011], ["Sr", 0.1122, 0.9152, 0.6439], ["Hf", 0.4325, 0.4765, 0.245], ["O", 0.778, 0.849, 0.0836], ["N", 0.611, 0.4763, 0.2716], ["O", 0.6173, 0.1776, 0.7497], ["O", 0.2507, 0.0492, 0.7134], ["O", 0.24, 0.6774, 0.8812], ["O", 0.4584, 0.0185, 0.8294], ["O", 0.3833, 0.6139, 0.3265], ["Hf", 0.3136, 0.2966, 0.0475], ["O", 0.0995, 0.7743, 0.3723], ["Hf", 0.2511, 0.2897, 0.3056], ["Hf", 0.0962, 0.7711, 0.1984], ["O", 0.4341, 0.654, 0.5833], ["Hf", 0.642, 0.0086, 0.7815], ["N", 0.2774, 0.4093, 0.1851], ["Hf", 0.8617, 0.9694, 0.1645], ["O", 0.7359, 0.5793, 0.8085], ["O", 0.2837, 0.8969, 0.5014], ["O", 0.2334, 0.9657, 0.9487], ["Sr", 0.5922, 0.6758, 0.9485], ["O", 0.8486, 0.3582, 0.7791], ["O", 0.7613, 0.5258, 0.0443], ["Sr", 0.4499, 0.4566, 0.5245], ["O", 0.6559, 0.1659, 0.4115], ["O", 0.4239, 0.9459, 0.3004], ["O", 0.0511, 0.6191, 0.1659], ["N", 0.2459, 0.4209, 0.9406], ["Sr", 0.6471, 0.383, 0.7395], ["O", 0.7066, 0.0406, 0.191], ["O", 0.9618, 0.2095, 0.5612], ["Hf", 0.5481, 0.2007, 0.9528], ["O", 0.2382, 0.7519, 0.6777], ["O", 0.9445, 0.9063, 0.5176], ["Hf", 0.1077, 0.6363, 0.7475], ["O", 0.4916, 0.2976, 0.0948], ["O", 0.1648, 0.9474, 0.2524], ["O", 0.9206, 0.0493, 0.0361], ["Sr", 0.2492, 0.6872, 0.4803], ["O", 0.0263, 0.8373, 0.0519], ["O", 0.5375, 0.8208, 0.1043], ["Sr", 0.8412, 0.6699, 0.1649], ["O", 0.6599, 0.8725, 0.8933]]}, "run_times": ["r²SCAN and HSE06 on the channel's crystal in our DFT code (4 atoms): 11 s on 16 vCPUs (Intel Xeon).", "melt, quench and vibrations of the glass with PET-MAD, 6 runs (102 atoms): 2,044 to 2,172 s each on 4 vCPUs (AMD EPYC).", "r²SCAN relaxation of the glass in our DFT code, 6 runs (102 atoms): 205 to 390 s each on 16 vCPUs (AMD EPYC, Intel Xeon).", "levels of the glass in our DFT code, once with HSE06 and twice with dielectric-dependent PBE0, 6 runs (102 atoms): 421 to 715 s each on 16 vCPUs (AMD EPYC).", "melt and quench of the insulator on the channel with PET-MAD, 10 runs (283 atoms): 630 to 1,562 s each on 16 vCPUs (AMD EPYC).", "r²SCAN relaxation of the stack in our DFT code, 10 runs (373 atoms): 557 to 1,647 s each on 16 vCPUs (Intel Xeon)."]}